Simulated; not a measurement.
{"material": "amorphous As₂₃Te₇₇", "nominal_atomic_percent": {"As": 23.0, "Te": 77.0}, "how_its_cells_were_made": "A learned potential (a NEP) cooled 6 melts of about 100 atoms (starting temperature 1200 K) at 0.7 to 2.1 K/ps, under 0.3 GPa, and another, PET-MAD, annealed them. VASP, in r²SCAN+rVV10 without spin, then relaxed each glass's atoms and volume at 0 K. The melts were cooled under a load, which was chosen to bring six trial glasses near their measured densities. So fast a quench leaves more disorder than a real glass has, and the composition may really crystallise or unmix.", "cell": "Number 4 of 6. One cell's values scatter about the glass's.", "atoms_in_the_cell": {"As": 24, "Te": 79}, "structure": {"method": "A learned potential's quench, last relaxed in r²SCAN+rVV10 by our DFT code.", "cubic_cell_side_angstrom": 15.333, "positions_angstrom": {"As": [[2.46, 11.95, 1.91], [9.72, 10.14, 9.96], [10.02, 3.64, 8.48], [6.17, 9.94, 9.89], [2.41, 12.35, 7.28], [2.34, 4.16, 14.3], [0.76, 11.75, 8.99], [15.11, 12.98, 4.41], [10.11, 2.35, 2.64], [5.2, 9.65, 0.95], [2.04, 13.66, 3.62], [12.3, 7.11, 14.48], [14.81, 5.82, 1.07], [14.47, 5.95, 13.96], [5.38, 3.91, 7.27], [12.37, 10.38, 12.09], [8.71, 5.35, 4.32], [6.59, 12.35, 10.43], [12.38, 13.4, 6.48], [4.81, 6.62, 4.26], [6.09, 13.55, 3.34], [15.21, 8.98, 3.43], [2.95, 9.66, 10.61], [8.46, 1.64, 12.85]], "Te": [[14.25, 12.23, 11.89], [4.52, 0.17, 8.81], [3.94, 1.81, 2.45], [8.09, 14.86, 2.27], [10.96, 0.04, 7.51], [5.21, 6.94, 1.0], [4.5, 0.39, 5.94], [15.04, 14.68, 15.31], [1.38, 6.06, 5.56], [7.46, 1.24, 5.46], [6.84, 3.0, 11.27], [8.62, 13.56, 15.18], [7.11, 9.83, 14.47], [7.94, 3.58, 1.45], [5.22, 6.55, 12.5], [13.06, 1.89, 7.78], [11.15, 5.91, 7.72], [12.97, 7.61, 3.8], [14.47, 4.86, 8.84], [12.5, 9.53, 6.5], [7.08, 7.54, 3.3], [11.88, 11.59, 8.3], [8.69, 6.69, 6.65], [11.22, 0.62, 0.14], [7.22, 11.21, 3.55], [5.39, 12.85, 12.74], [2.97, 9.45, 7.99], [4.8, 3.42, 14.23], [0.82, 7.06, 8.16], [7.82, 4.84, 9.35], [4.57, 0.81, 15.23], [10.73, 11.83, 0.15], [14.29, 1.56, 5.24], [3.03, 6.83, 14.23], [10.29, 0.8, 11.15], [14.19, 11.24, 2.56], [7.94, 8.53, 11.17], [1.42, 0.65, 2.55], [0.78, 10.98, 5.75], [9.39, 9.4, 0.6], [6.55, 3.86, 3.94], [13.55, 8.74, 10.4], [1.27, 14.84, 6.85], [13.98, 3.41, 13.47], [4.75, 13.08, 1.1], [0.73, 8.32, 11.46], [7.9, 14.12, 6.93], [10.78, 12.83, 4.45], [11.45, 3.24, 10.68], [10.25, 10.12, 5.02], [0.45, 4.16, 11.15], [5.44, 10.63, 5.58], [4.75, 0.17, 12.0], [7.3, 0.47, 9.17], [3.69, 6.34, 10.21], [3.57, 9.01, 4.37], [9.94, 2.86, 5.22], [3.62, 10.06, 14.23], [3.83, 3.7, 9.44], [1.46, 12.35, 14.83], [1.94, 0.42, 12.67], [13.49, 9.48, 14.29], [8.86, 5.91, 13.49], [7.98, 10.29, 7.97], [12.53, 0.32, 3.63], [3.31, 2.89, 5.72], [14.29, 5.21, 4.59], [9.06, 12.32, 11.29], [5.03, 6.5, 6.91], [1.53, 4.19, 1.5], [9.86, 3.4, 14.24], [0.47, 1.28, 10.54], [11.78, 4.3, 2.13], [12.93, 14.16, 13.5], [2.52, 12.19, 10.94], [0.66, 8.15, 1.01], [14.86, 14.08, 8.94], [11.11, 6.84, 12.15], [13.38, 2.32, 0.82]]}}, "density": {"method": "The volume that VASP's r²SCAN+rVV10 gave after the learned potential's quench.", "known_error": "It was about 4% under the measured density in 32 chalcogenide glasses and films.", "g_per_cm3": 5.47}, "thermal_conductivity": {"method": "Calculated by the harmonic theory of Allen and Feldman, in r²SCAN+rVV10 without spin, by our plane-wave PAW DFT code. That relaxed the cell's atoms again at its volume, to 0.003 eV/Å, and found its force constants by perturbation theory, at 300 eV and Γ. They were interpolated to 4×4×4 wavevectors. The long-ranged forces of the Born charges are left out in this cell, where the filled and empty levels at that k-point, which may be a defect's, lie within 0.5 eV, and the levels there are smeared by 0.05 eV. A mode's diffusivity sums its couplings to the others by the heat flux, and we gave that sum's delta function a Gaussian's standard deviation of 0.25 meV, which is four spacings of the lower half of the modes. The modes have Bose–Einstein statistics, and the structure is frozen at every temperature. Anharmonicity, the long free paths of sound waves, any electrons' heat and a film's interfaces are left out.", "known_error": "It usually reads low, and it failed its check on changes. For about 35 chalcogenide glasses and films at room temperature, it gave a median of about 0.75 of the measured value, and 0.6 to 1.15 for eight in ten. Most bulk selenides read about 0.7, as did Ge₂Sb₂Te₅, the best-measured film, while one laboratory's films and two Te-rich glasses mostly read high. It followed the changes among bulk Ge–Ga–Se glasses, but among like tellurides it did worse than assuming none. Other temperatures are unchecked, and many such glasses soften or crystallise below 600 K.", "at_300_k_w_per_m_k": 0.12, "along_x_y_and_z_at_300_k_w_per_m_k": [0.105, 0.129, 0.128], "by_temperature_w_per_m_k": {"100 K": 0.115, "150 K": 0.118, "200 K": 0.12, "250 K": 0.12, "300 K": 0.12, "400 K": 0.121, "500 K": 0.121, "600 K": 0.121}}, "notes_on_the_results": {"remarks": ["1 of the 6 melts showed Bragg peaks at first, and ended amorphous only when cooled again, faster."]}, "run_times": ["r²SCAN+rVV10 relaxation, perturbation theory and Allen–Feldman sums in our DFT code (103 atoms): 3,356 s on 16 vCPUs (AMD EPYC)."]}